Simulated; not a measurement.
{"formula": "CdSnP2", "space_group": "I-42d", "property": "surface energy and band edges", "of": {"face": "(1 0 1)", "terminations": ["half a plane of P, with Cd at 0.66 Å, P at 1.35 Å and Sn at 1.97 Å beneath it as cut", "half a plane of P, with Cd at 0.66 Å, P at 1.35 Å and Sn at 1.97 Å beneath it as cut"]}, "method": {"name": "r²SCAN+rVV10 on a slab, with HSE06 for the band edges that are marked so", "program": "dft", "known_error": "In our tests on ten faces, ionisation energies were on average 0.4 eV off in HSE06 and 0.8 in r²SCAN, and up to 1.1 and 1.7 too low (MgO), and seven faces' affinities 0.3 and 0.4 eV off on average, and up to 0.9 and 1.2; the surface energy is untested."}, "notes": ["The band edges are the crystal's own, and leave out the face's states in the gap, which either side may hold.", "The cut leaves half of one plane on each side, and a face that ends in a whole plane can have very different values.", "The cut breaks 7.8 Cd–P (2.56 Å) and 2.6 Sn–P (2.52 Å) bonds per nm², for the two new faces together.", "The slab's two sides end in the same planes, but their atoms may lie differently, so its energy and stress are their means, and any pair of numbers has one for each.", "The slab is bare and stoichiometric. A learned potential (PET-OMat) chose its cut and starting positions, from which r²SCAN+rVV10 relaxed it, with its middle held. A reconstruction may have been missed.", "The values leave out spin–orbit coupling."], "caution": "Some of these results are doubtful; see the notes after them.", "structure": {"cell": {"a": 5.911, "c": 11.551}, "sites": [["Cd", "4a", 0, 0, 0], ["Sn", "4b", 0, 0, 0.5], ["P", "8d", 0.2571, 0.25, 0.125]], "relaxed_in": "r²SCAN+rVV10", "starting_structure": "a calculated one from the Materials Project", "slab": {"atoms": 64, "thickness_A": 21.0, "surface_cell": {"a": 7.13, "b": 10.99, "gamma": 101.7}}}, "values": {"mean_surface_energy_J_per_m2": 0.86, "ionisation_energy_eV": [4.89, 4.88], "electron_affinity_eV": [4.08, 4.07], "ionisation_energy_hse06_eV": [5.05, 5.04], "electron_affinity_hse06_eV": [3.85, 3.84], "empty_surface_states_below_conduction_bottom_eV": 0.33, "mean_tensile_surface_stress_averaged_over_directions_N_per_m": 1.9, "outer_atoms_move_out_from_slab_middle_A": [{"P": -0.35}, {"P": -0.25}]}, "measured": ["Measured on CdSnP2 (chalcopyrite, I-42d): electron affinity 4.41 eV."], "ground_state": {"method": "r²SCAN+rVV10", "program": "dft", "energy_above_hull_meV_per_atom": 0, "magnetic_order": "none"}, "notes_on_the_results": {"notes": ["Relaxing forms new P–P bonds of 2.24 Å.", "It moves P atoms by up to 1.4 Å, so the values are of a face that has rearranged, and may no longer end as it was cut.", "Another cut of this face gives 0.89 J/m².", "The remaining notes are on the crystal's structure and ground state.", "At its size, the gap in r²SCAN+rVV10 is typically 20 to 40% too narrow, by our tests, and can be under half the real one."]}, "run_times": {"this_property": ["The learned potential PET-OMat, first guess at the structure, which DFT may not use (8 atoms): 10 s on 4 vCPUs (AMD EPYC).", "The learned potential PET-OMat, screening and relaxations of candidate slabs, 5 runs (at most 128 atoms): from 26 s (1 face) to 3.4 min (13 faces) on 16 vCPUs, summing to 6.3 min.", "r²SCAN+rVV10 relaxation in a fixed cell, 8 runs (cell with vacuum): from 99 s (24 atoms, 16 k-points, 3 steps) to 1.9 h (96 atoms, 8 k-points, 9 steps) on 16 vCPUs (AMD EPYC), summing to 4.0 h.", "r²SCAN+rVV10 single point, 24 runs: from 17 s (8 atoms, 1,200 k-points) to 30 min (64 atoms, 40 k-points, cell with vacuum) on 16 vCPUs, summing to 94 min.", "r²SCAN+rVV10 single point, 7 runs: from 17 s (8 atoms, 165 k-points) to 2.1 min (24 atoms, 9 k-points, cell with vacuum) on 4 vCPUs (AMD EPYC), summing to 5.0 min.", "r²SCAN+rVV10 single point with band energies, 4 runs (cell with vacuum): from 5.1 min (40 atoms, 16 k-points, bands at 20 k-points) to 22 min (96 atoms, 10 k-points, bands at 13 k-points) on 16 vCPUs, summing to 49 min.", "r²SCAN+rVV10 single point with band energies, 2 runs (8 atoms, bands at 1 k-point): 13 s (75 k-points) and 14 s (5×5×5 k-mesh) on 4 vCPUs (AMD EPYC).", "HSE06 single point, 3 runs: from 16 s (8 atoms, 75 k-points) to 46 min (48 atoms, 6 k-points, cell with vacuum) on 16 vCPUs (AMD EPYC), summing to 53 min.", "HSE06 single point (64 atoms, 3 k-points, cell with vacuum): 43 min on 32 vCPUs (AMD EPYC).", "HSE06 single point, unfinished (48 atoms, 6 k-points, cell with vacuum): 5.0 h on 16 vCPUs (AMD EPYC).", "Together these used 221 vCPU-hours.", "These runs were for 7 cuts of its faces together."]}}